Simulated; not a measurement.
{"material": "amorphous Zn₆₂W₂₀Ge₁₈ oxide", "nominal_atomic_percent": {"Ge": 6.98, "O": 61.24, "W": 7.75, "Zn": 24.03}, "how_its_cells_were_made": "The learned potential PET-MAD-S 1.6 cooled 6 melts of about 101 atoms (starting temperature 2200 to 2700 K) at 47 to 59 K/ps, with its pressure corrected to DFT's, to 45% of their starting temperature, and then to 300 K in a few ps. VASP, in r²SCAN+rVV10 without spin, then relaxed each glass's atoms and volume at 0 K. Springs kept the hot anions from pairing. So fast a quench leaves more disorder than a real glass has, and the composition may really crystallise or unmix.", "cell": "Number 5 of 6. One cell's values scatter about the glass's.", "atoms_in_the_cell": {"Ge": 7, "O": 62, "W": 8, "Zn": 24}, "structure": {"method": "A learned potential's quench, last relaxed in r²SCAN+rVV10 by our DFT code.", "cubic_cell_side_angstrom": 10.95, "positions_angstrom": {"Ge": [[8.95, 3.88, 6.76], [2.65, 7.21, 3.82], [1.73, 1.5, 10.04], [5.84, 0.36, 0.2], [5.09, 8.47, 10.87], [3.19, 6.37, 10.07], [0.62, 7.15, 8.59]], "O": [[1.54, 7.9, 2.67], [1.83, 7.12, 5.33], [10.6, 6.6, 1.17], [0.83, 2.87, 1.92], [2.17, 5.26, 1.49], [2.6, 0.34, 3.17], [1.46, 6.76, 10.08], [2.08, 2.95, 9.0], [3.45, 0.77, 6.72], [0.51, 1.36, 7.33], [9.65, 0.46, 5.1], [8.11, 2.02, 9.45], [5.61, 1.79, 10.17], [6.19, 5.63, 7.81], [1.98, 2.02, 4.99], [4.76, 10.14, 10.31], [9.84, 8.76, 3.18], [6.84, 7.4, 4.32], [8.12, 5.36, 3.22], [5.77, 4.76, 4.92], [4.73, 6.87, 6.01], [3.99, 4.92, 10.66], [9.65, 10.59, 8.47], [0.93, 5.71, 7.63], [9.86, 3.6, 8.2], [3.24, 4.1, 6.37], [2.13, 10.95, 9.24], [9.22, 3.68, 1.47], [3.89, 3.11, 2.86], [0.47, 9.75, 0.93], [3.61, 7.64, 0.25], [5.66, 5.77, 2.38], [0.11, 5.17, 3.28], [5.88, 8.62, 1.44], [3.44, 5.63, 3.81], [4.7, 9.11, 7.48], [5.9, 7.66, 9.57], [7.4, 3.02, 7.02], [4.23, 7.98, 3.63], [5.09, 3.09, 8.25], [6.41, 0.44, 7.78], [0.01, 1.46, 10.42], [9.74, 3.27, 5.3], [1.66, 9.99, 5.38], [9.2, 8.55, 0.46], [4.61, 10.59, 4.68], [7.4, 9.98, 3.14], [9.62, 8.46, 6.0], [2.99, 1.87, 0.23], [7.51, 10.28, 5.52], [6.43, 3.35, 1.56], [0.05, 4.5, 10.75], [7.47, 10.67, 0.08], [9.15, 0.99, 2.48], [1.06, 8.6, 7.76], [3.66, 6.64, 8.39], [7.13, 8.06, 7.19], [7.01, 1.78, 4.13], [8.8, 5.52, 6.19], [9.82, 7.16, 8.9], [5.3, 0.49, 1.86], [7.71, 5.73, 0.28]], "W": [[5.45, 6.33, 4.12], [2.85, 0.26, 4.96], [6.64, 2.04, 8.45], [10.89, 8.35, 1.81], [5.56, 7.31, 7.68], [8.22, 0.51, 3.93], [7.7, 4.61, 1.67], [0.53, 4.67, 1.56]], "Zn": [[4.11, 4.74, 1.71], [3.75, 10.43, 8.4], [3.11, 3.75, 4.5], [8.93, 10.19, 6.78], [0.04, 1.83, 5.51], [0.69, 10.48, 7.99], [5.75, 10.16, 6.25], [2.56, 1.88, 2.08], [5.57, 2.16, 2.85], [7.71, 9.18, 1.42], [10.17, 1.92, 1.17], [8.31, 8.56, 4.56], [2.7, 5.97, 6.71], [5.15, 9.72, 2.97], [0.54, 8.42, 5.8], [5.21, 4.31, 6.74], [9.95, 1.68, 8.69], [9.6, 5.07, 4.42], [9.26, 6.65, 10.65], [8.83, 7.12, 7.22], [0.58, 4.27, 8.92], [2.39, 2.42, 7.12], [4.01, 3.15, 9.92], [9.02, 9.94, 10.08]]}}, "density": {"method": "The volume that VASP's r²SCAN+rVV10 gave after the learned potential's quench.", "known_error": "It was 4% from the measured density (root mean square) in 45 oxide glasses and dense films.", "g_per_cm3": 5.74}, "thermal_conductivity": {"method": "Calculated by the harmonic theory of Allen and Feldman, in r²SCAN+rVV10 without spin, by our plane-wave PAW DFT code. That relaxed the cell's atoms again at its volume, to 0.003 eV/Å, and found its force constants by perturbation theory, at 500 eV and Γ. They were interpolated to 4×4×4 wavevectors, with the long-ranged forces of the Born charges. A mode's diffusivity sums its couplings to the others by the heat flux, and we gave that sum's delta function a Gaussian's standard deviation of 0.98 meV, which is four spacings of the lower half of the modes. The modes have Bose–Einstein statistics, and the structure is frozen at every temperature. Anharmonicity, the long free paths of sound waves, any electrons' heat and a film's interfaces are left out.", "known_error": "It usually reads low, and it failed its check on films. For about 55 bulk oxide glasses at room temperature, it gave a median 0.8 of the measured value, and 0.65 to 1.1 for eight in ten. About a quarter of those were measured as diffusivities, which we multiplied by our own heat capacities. For 19 oxide and nitride films the median was 0.8 too, but that range was 0.5 to 1.6, and it predicted the changes between one laboratory's films no better than assuming none. In–Zn and In–Ga–Zn oxides read 0.45 to 0.75, and no oxide of Hf or Zr could be checked. Other temperatures are nearly unchecked, and the cold values can be much lower still, as Si₃N₄'s was at 100 K.", "at_300_k_w_per_m_k": 0.623, "along_x_y_and_z_at_300_k_w_per_m_k": [0.627, 0.597, 0.644], "by_temperature_w_per_m_k": {"100 K": 0.38, "150 K": 0.482, "200 K": 0.546, "250 K": 0.591, "300 K": 0.623, "400 K": 0.664, "500 K": 0.687, "600 K": 0.701}}, "dielectric_response": {"method": "Perturbation theory in r²SCAN+rVV10 by our DFT code, on a shifted 2×2×2 mesh, with the ions' part from the harmonic modes at Γ. One soft mode can dominate that part in a cell.", "known_error": "These weren't themselves checked against measurements. In 356 oxide cells both constants were a median 2% above those of a method in VASP, whose static constant erred by about 25% against measured oxides. That one was 1.6 to 1.8 times too high for five of nine films with much La or Zr, and only 0.4 to 0.6 of the four highest measured constants, those of Nb₂O₅, SrTa₂O₆, LaLuO₃ and a bismuth borate.", "electronic_dielectric_constant": 3.72, "static_dielectric_constant": 11.7, "mean_born_charges_e": {"Ge": 3.38, "O": -1.93, "W": 5.27, "Zn": 2.24}}, "run_times": ["r²SCAN+rVV10 relaxation, perturbation theory with a field and Allen–Feldman sums in our DFT code (101 atoms): 715 s on 16 vCPUs (AMD EPYC)."]}